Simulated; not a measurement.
{"formula": "RbNaTeO4", "space_group": "P6_3", "property": "spin–orbit splittings at the band edges", "method": {"name": "r²SCAN with spin–orbit coupling", "program": "dft", "known_error": "In our tests on 11 semiconductors with no atom heavier than tellurium, r²SCAN's split-off energies were typically 5% under the measured ones (in Carrier and Wei, arXiv:cond-mat/0403409), while its gaps are usually too narrow, and its spin splittings have had only one test against measurement (Sakano et al., arXiv:1205.3005)."}, "notes": ["The bands, and so the gap, were made self-consistent with spin–orbit coupling, with no atom moved.", "Coordinates of k are in the reciprocal axes of the conventional cell.", "The remaining notes are on the crystal's structure and ground state.", "The gap in r²SCAN is typically 20 to 30% too narrow, by our tests."], "structure": {"cell": {"a": 5.887, "c": 9.892}, "sites": [["Rb", "2a", 0, 0, 0], ["Na", "2b", "1/3", "2/3", 0.1866], ["Te", "2b", "1/3", "2/3", 0.7837], ["O", "2b", "1/3", "2/3", 0.9669], ["O", "6c", 0.0569, 0.3576, 0.7267]], "relaxed_in": "r²SCAN", "starting_structure": "a calculated one from the Open Quantum Materials Database"}, "values": {"r²SCAN_gap_without_the_coupling_eV": 3.45, "r²SCAN_gap_with_the_coupling_eV": 3.45, "valence_top_at": "near k = (0, 0, 0.42)", "conduction_bottom_at": "Γ", "valence_spin_splitting_meV": 12, "valence_spin_splitting_coefficient_α_eV_Å": 0.12, "conduction_spin_splitting_meV": 0, "conduction_spin_splitting_coefficient_α_eV_Å": "under 0.05"}, "ground_state": {"method": "r²SCAN", "program": "dft", "energy_above_hull_meV_per_atom": 74, "magnetic_order": "none"}, "notes_on_the_results": {"notes": ["Without the coupling, neither edge is a threefold level that lies clear of the other bands, so no split-off energy is given.", "Spins at the valence edge: the band's two branches lie 12 meV apart. The edge lies 0.053 Å⁻¹ from A, where time reversal makes them meet, and 2.8 meV higher than the band there. Near A they part by 2αk, with a linear coefficient α of 0.12 eV Å along [0 0 1] and next to nothing across it. The spins keep mostly to one axis, along [0 0 1]. Their component along it makes up 100% of their squared length, with each direction of k weighted by its splitting squared. Rashba's pattern makes up 0% of the spins' squared length, with the same weights.", "Spins at the conduction edge: the band's two branches lie within 1 meV of each other. Near Γ they have no splitting that is linear in k, or one with a coefficient under 0.05 eV Å."]}, "run_times": {"this_property": ["r²SCAN+SOC single point with band energies (14 atoms, 48 k-points, with a search for the band edges over many further k-points): 50 s on 16 vCPUs (Intel Xeon)."]}}